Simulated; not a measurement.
{"material": "amorphous SiO₂/largely crystalline HfO₂ with an oxide layer of 50% Ag and 50% Ba", "family": "dipole layers between amorphous silica and largely crystalline hafnia", "design": {"dopant": "Ag", "codopant": "Ba", "share": 50}, "added_cations_1e14_per_cm2": {"Ag": 3.63, "Ba": 3.63}, "method": "Learned potentials made this structure. NEP89 quenched the two films, and PET-MAD relaxed them, and then, with every mass set to 25 u, melted the middle of the stack at 5000 K, held it at 3200 K for 4.5 ps, cooled it to 1400 K in 9 ps and then to 100 K, and relaxed it. r²SCAN at 500 eV (PAW, Γ point, dipole correction) then relaxed it for up to 12 steps, towards 0.12 eV/Å. Atoms tagged 0 stayed where the potentials put them, and those tagged 2 moved as one body. The undoped stacks' and crystalline oxides' values were calculated beforehand in the DFT code, with the same PAW files. A threshold shift is the vacuum step of a blank, which is the same stack with a layer of HfO₂, less this stack's.", "check_against_measurements": "This method missed its check: for six elements, differences between mean shifts were 0.32 V off, where 0.25 was allowed and predicting no change gives 0.44. That supports a large change's direction, and not its size. The other quantities are unchecked. No measured shift was compared for Ag. No measured shift was compared for Ba.", "limits": "There is no silicon channel, gate metal or fixed charge, and the layer was put at the interface by hand. The potentials have no explicit long-range electrostatics. PET-MAD's energies favour large dipoles more than r²SCAN's do, so it probably exaggerates differences between layers. The slab's free faces can set its gap. The melt's height is fixed by an assumed volume for each oxide, which the added thickness mostly repeats.", "note": "This is one small glass. Its step scatters from glass to glass by 0.6 to 1.2 V, depending on the layer, so only the mean of many is a prediction. A state's shares are as the DFT code divides it among the atoms, and another division would give other shares.", "zero_of_the_shifts": "The blank only adds HfO₂ to HfO₂, which should shift nothing, yet its vacuum step lies 0.26 ± 0.05 V from that of the stack with no layer, for an unknown cause. So the zero of these shifts is unsure by about that much, and those from the blank were mostly more negative than the measured ones.", "threshold_shift_of_all_cells_V": {"mean": -1.157, "standard_error": 0.089, "cells": 121, "mean_from_the_stack_with_no_layer": -0.899}, "r2SCAN": {"vacuum_step_hafnia_less_silica_eV": 0.23, "slab_gap_eV": 2.524, "highest_filled_state_shares": {"Si": 0.0, "O": 0.49, "Hf": 0.02, "Ag": 0.47, "Ba": 0.01}, "lowest_empty_state_shares": {"Si": 0.05, "O": 0.45, "Hf": 0.02, "Ag": 0.47, "Ba": 0.01}, "threshold_shift_V": -1.648, "largest_force_left_eV_per_angstrom": 0.27, "dopants": {"Ag": {"effective_coordination_number": 2.44, "oxygen_bond_angstrom": 2.251, "share_of_its_oxygens_on_Si": 0.55, "share_of_its_oxygens_on_Hf": 0.91}, "Ba": {"effective_coordination_number": 5.68, "oxygen_bond_angstrom": 2.681, "share_of_its_oxygens_on_Si": 0.22, "share_of_its_oxygens_on_Hf": 0.83}}, "Si_O_Si_bridges": 43, "oxygens_on_one_Si": 10, "O_O_bonds": 0}, "structure_from_the_learned_potentials": {"cell_angstrom": [10.5, 10.5, 29.0], "elements": "Si O O Si Si Si Si O O Si Si O Si O O O O O O Si O O Si O O O O Si O Si O Si O O O O O O Si O O O Si O Si O Si Si O Si O Si Si O O Si O O O O O O O Si O Si O O O O O O O O O Hf Hf Hf O O O Hf O Hf O Hf O Hf Hf Hf O O O Hf O O Hf Hf O O Hf Hf O O O Hf O O Hf O O Hf O O O O O Hf Hf O O Hf O O Hf O O Hf Hf O O O O O O O O O O O Hf O O O O Ag Ag Ba Ba O Ag O O Ag O O Ba Ba", "tags": "00011000001101010111011001100101111101110100111110001101111001001010101012121222221222212211211211212121112211121121212211221222211121121121112211111111111111", "positions_angstrom": [[0.76, 0.581, 5.849], [4.452, 4.374, 8.015], [8.65, 3.185, 6.738], [4.598, 3.299, 11.883], [8.798, 5.577, 9.874], [4.683, 7.5, 6.548], [5.706, 1.906, 5.941], [0.191, 9.733, 6.555], [2.17, 0.05, 5.196], [8.631, 1.666, 6.149], [5.247, 8.417, 13.487], [4.44, 7.711, 10.308], [9.533, 9.768, 7.698], [8.856, 7.45, 16.003], [4.379, 6.017, 5.935], [8.032, 4.986, 11.159], [1.183, 1.844, 6.774], [1.479, 0.818, 10.823], [7.593, 6.553, 9.228], [7.606, 3.665, 15.184], [5.341, 3.475, 5.677], [5.513, 10.061, 9.441], [7.577, 3.858, 12.24], [3.704, 10.429, 7.451], [3.813, 7.754, 7.904], [5.879, 9.108, 12.034], [10.015, 6.592, 10.264], [9.352, 4.511, 7.342], [2.787, 3.875, 6.038], [1.433, 5.45, 13.14], [4.206, 8.718, 5.558], [4.276, 5.705, 13.88], [10.191, 10.049, 9.167], [8.833, 2.892, 12.39], [2.663, 5.81, 14.146], [6.646, 2.418, 15.366], [7.197, 1.58, 5.398], [6.463, 8.174, 14.51], [3.295, 4.262, 9.142], [6.209, 3.089, 11.736], [8.646, 0.603, 7.391], [3.992, 3.92, 10.539], [1.56, 3.396, 6.985], [2.054, 3.38, 8.531], [3.226, 7.282, 9.315], [0.152, 5.125, 14.103], [0.728, 7.474, 10.837], [3.083, 0.97, 10.906], [1.822, 7.969, 9.735], [7.62, 7.162, 7.697], [9.89, 1.242, 5.156], [4.726, 0.668, 8.481], [4.908, 9.198, 10.71], [3.723, 1.911, 12.088], [8.622, 8.436, 7.694], [0.084, 10.407, 10.701], [4.05, 9.287, 14.094], [3.781, 1.466, 9.527], [3.566, 9.958, 11.222], [9.582, 4.357, 8.938], [0.354, 4.46, 6.706], [0.287, 8.92, 11.429], [4.675, 0.869, 5.221], [4.265, 4.461, 6.39], [9.614, 0.609, 11.719], [3.661, 10.243, 5.826], [2.758, 5.758, 9.371], [8.454, 5.859, 7.113], [1.345, 6.74, 12.145], [5.608, 1.663, 7.558], [7.348, 4.487, 13.737], [6.298, 7.531, 6.81], [1.43, 2.593, 17.39], [6.558, 1.541, 23.842], [7.508, 4.835, 16.295], [5.12, 1.54, 22.316], [5.487, 10.44, 19.142], [10.375, 5.036, 22.312], [6.232, 10.289, 22.03], [9.003, 5.034, 23.78], [3.706, 6.796, 21.837], [10.37, 1.54, 22.313], [0.405, 10.167, 18.409], [5.117, 8.542, 22.322], [3.704, 10.293, 21.834], [7.705, 10.289, 23.414], [8.964, 3.28, 21.829], [1.881, 6.617, 19.66], [7.708, 6.788, 23.415], [7.708, 3.285, 23.412], [4.707, 3.137, 17.941], [5.988, 7.281, 17.469], [3.746, 8.545, 23.794], [7.001, 6.758, 15.896], [1.251, 8.495, 15.872], [8.958, 6.79, 21.83], [1.935, 10.361, 19.759], [9.157, 10.246, 19.66], [1.306, 8.54, 23.841], [10.328, 5.157, 20.116], [2.455, 6.79, 23.419], [0.667, 3.109, 19.227], [6.241, 3.288, 22.021], [10.297, 1.43, 20.219], [9.204, 3.124, 15.175], [3.81, 3.252, 19.679], [0.991, 3.288, 22.021], [6.564, 5.036, 23.842], [10.468, 3.141, 13.446], [5.463, 8.603, 20.104], [4.736, 6.94, 12.94], [2.457, 3.288, 23.416], [8.627, 8.592, 18.478], [9.664, 0.021, 16.056], [0.984, 6.79, 22.028], [7.44, 6.029, 19.376], [0.982, 10.291, 22.028], [9.183, 6.872, 19.61], [2.453, 10.291, 23.418], [8.998, 8.54, 23.785], [5.594, 10.453, 17.181], [5.538, 6.752, 19.35], [3.748, 1.54, 23.791], [3.713, 3.286, 21.833], [10.12, 8.716, 16.934], [6.233, 6.791, 22.031], [1.311, 5.037, 23.842], [10.369, 8.541, 22.314], [5.124, 5.037, 22.318], [0.901, 1.812, 14.572], [0.406, 6.974, 18.27], [10.091, 8.53, 20.372], [8.954, 10.291, 21.828], [5.047, 4.92, 20.194], [5.088, 1.648, 20.195], [6.558, 8.539, 23.844], [3.566, 6.723, 18.604], [7.439, 0.581, 19.284], [1.306, 1.543, 23.843], [2.258, 1.927, 19.877], [10.333, 1.896, 16.428], [9.5, 2.788, 18.036], [3.752, 5.039, 23.786], [8.998, 1.535, 23.787], [3.478, 10.311, 18.601], [0.238, 5.824, 16.242], [7.755, 10.255, 12.05], [7.292, 3.314, 19.23], [1.368, 9.753, 13.772], [1.463, 4.027, 12.361], [7.502, 0.17, 16.257], [5.036, 5.846, 15.278], [2.194, 8.458, 20.196], [4.027, 5.032, 17.109], [4.418, 4.236, 13.18], [2.218, 4.528, 19.437], [3.72, 8.491, 16.636], [4.29, 1.807, 15.901]]}, "structure_after_r2SCAN": {"cell_angstrom": [10.5, 10.5, 29.0], "elements": "Si O O Si Si Si Si O O Si Si O Si O O O O O O Si O O Si O O O O Si O Si O Si O O O O O O Si O O O Si O Si O Si Si O Si O Si Si O O Si O O O O O O O Si O Si O O O O O O O O O Hf Hf Hf O O O Hf O Hf O Hf O Hf Hf Hf O O O Hf O O Hf Hf O O Hf Hf O O O Hf O O Hf O O Hf O O O O O Hf Hf O O Hf O O Hf O O Hf Hf O O O O O O O O O O O Hf O O O O Ag Ag Ba Ba O Ag O O Ag O O Ba Ba", "tags": "00011000001101010111011001100101111101110100111110001101111001001010101012121222221222212211211211212121112211121121212211221222211121121121112211111111111111", "positions_angstrom": [[0.76, 0.581, 5.849], [4.452, 4.374, 8.015], [8.65, 3.185, 6.738], [4.581, 3.251, 11.8], [8.767, 5.595, 9.818], [4.683, 7.5, 6.548], [5.706, 1.906, 5.941], [0.191, 9.733, 6.555], [2.17, 0.05, 5.196], [8.631, 1.666, 6.149], [5.307, 8.292, 13.429], [4.486, 7.688, 10.276], [9.533, 9.768, 7.698], [8.925, 7.039, 15.794], [4.379, 6.017, 5.935], [8.037, 5.03, 11.118], [1.183, 1.844, 6.774], [1.544, 0.71, 10.69], [7.516, 6.54, 9.199], [7.556, 3.298, 14.89], [5.341, 3.475, 5.677], [5.538, 10.051, 9.414], [7.527, 3.792, 12.038], [3.704, 10.429, 7.451], [3.813, 7.754, 7.904], [5.955, 9.045, 12.006], [9.953, 6.681, 10.042], [9.352, 4.511, 7.342], [2.787, 3.875, 6.038], [1.267, 5.116, 12.947], [4.206, 8.718, 5.558], [4.136, 5.605, 13.755], [10.094, 10.073, 9.223], [8.678, 2.708, 12.019], [2.52, 5.54, 13.909], [6.524, 2.099, 14.886], [7.197, 1.58, 5.398], [6.546, 7.871, 14.357], [3.273, 4.279, 9.127], [6.159, 3.073, 11.474], [8.646, 0.603, 7.391], [3.889, 3.931, 10.535], [1.56, 3.396, 6.985], [2.054, 3.38, 8.531], [3.236, 7.288, 9.322], [0.004, 4.683, 13.862], [0.678, 7.407, 10.78], [3.122, 0.916, 10.886], [1.844, 7.973, 9.777], [7.62, 7.162, 7.697], [9.89, 1.242, 5.156], [4.726, 0.668, 8.481], [4.978, 9.165, 10.699], [3.741, 1.859, 12.059], [8.622, 8.436, 7.694], [0.132, 10.353, 10.747], [4.204, 9.236, 14.109], [3.81, 1.471, 9.522], [3.636, 9.92, 11.208], [9.582, 4.357, 8.938], [0.354, 4.46, 6.706], [0.228, 8.838, 11.415], [4.675, 0.869, 5.221], [4.265, 4.461, 6.39], [9.919, 0.628, 11.959], [3.661, 10.243, 5.826], [2.732, 5.776, 9.309], [8.454, 5.859, 7.113], [1.152, 6.479, 12.009], [5.608, 1.663, 7.558], [7.345, 4.32, 13.56], [6.298, 7.531, 6.81], [1.466, 1.894, 17.208], [6.564, 0.952, 23.678], [7.479, 4.423, 16.061], [5.126, 0.951, 22.152], [5.603, 9.851, 19.006], [10.382, 4.447, 22.148], [6.239, 9.7, 21.866], [9.009, 4.446, 23.616], [3.713, 6.207, 21.673], [10.376, 0.951, 22.15], [0.517, 9.523, 18.359], [5.124, 7.953, 22.158], [3.711, 9.704, 21.67], [7.712, 9.7, 23.25], [8.971, 2.691, 21.665], [1.956, 6.01, 19.464], [7.714, 6.199, 23.251], [7.715, 2.696, 23.248], [4.799, 2.518, 17.797], [6.104, 6.793, 17.34], [3.753, 7.956, 23.63], [7.064, 6.396, 15.71], [1.345, 8.08, 15.717], [8.964, 6.201, 21.666], [2.088, 9.754, 19.654], [9.237, 9.656, 19.522], [1.312, 7.952, 23.678], [10.367, 4.574, 19.945], [2.462, 6.201, 23.255], [0.715, 2.532, 19.026], [6.248, 2.7, 21.857], [10.231, 0.943, 20.017], [9.112, 2.668, 14.819], [3.856, 2.671, 19.514], [0.998, 2.699, 21.857], [6.57, 4.447, 23.678], [10.384, 2.647, 13.075], [5.527, 8.013, 19.949], [4.572, 6.906, 12.878], [2.464, 2.699, 23.252], [8.69, 8.039, 18.303], [9.783, -0.404, 15.982], [0.991, 6.201, 21.864], [7.496, 5.435, 19.186], [0.989, 9.702, 21.864], [9.236, 6.276, 19.436], [2.46, 9.702, 23.254], [9.005, 7.951, 23.621], [5.708, 9.878, 17.033], [5.592, 6.161, 19.191], [3.755, 0.952, 23.627], [3.72, 2.698, 21.669], [10.252, 8.201, 16.824], [6.24, 6.202, 21.867], [1.318, 4.448, 23.678], [10.376, 7.952, 22.15], [5.131, 4.448, 22.154], [0.898, 1.493, 14.345], [0.453, 6.413, 18.074], [10.112, 7.919, 20.219], [8.961, 9.702, 21.664], [5.1, 4.318, 20.032], [5.137, 1.047, 20.033], [6.565, 7.95, 23.681], [3.651, 6.117, 18.458], [7.531, 0.016, 19.099], [1.312, 0.954, 23.679], [2.299, 1.332, 19.722], [10.344, 1.52, 16.16], [9.571, 2.52, 17.746], [3.758, 4.45, 23.623], [9.005, 0.946, 23.623], [3.596, 9.71, 18.466], [-0.196, 5.081, 16.113], [7.786, 10.593, 12.39], [7.434, 2.722, 19.254], [1.476, 9.461, 13.755], [1.347, 3.732, 12.091], [7.631, -0.479, 16.2], [4.901, 5.752, 15.156], [2.247, 7.838, 20.051], [4.712, 4.241, 16.665], [4.487, 4.18, 13.084], [2.265, 3.916, 19.241], [3.763, 7.915, 16.562], [4.358, 1.118, 15.723]]}, "run_times": ["melt and quench of 2 cells with the learned potential PET-MAD, 64 runs (158 atoms): 1,926 to 5,491 s each on 4 vCPUs (AMD EPYC, Intel Xeon).", "r²SCAN relaxation, 122 runs (158 atoms): 113 to 1,238 s each on 16 vCPUs (AMD EPYC, Intel Xeon).", "HSE06 single point, 3 runs (158 atoms): 436 to 869 s each on 16 vCPUs (AMD EPYC, Intel Xeon)."]}